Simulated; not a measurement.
{"property": "XPS core-level shifts at a defect", "host": "wurtzite ZnO", "formula": "ZnO", "space_group": "P6_3mc", "defect": "Mg on a site of Zn next to Mg on a site of Zn", "symbol": "Mg_Zn–Mg_Zn(0)", "charge": 0, "series": ["Core-level shifts of Mg in wurtzite ZnO", "Core-level shifts of the host's atoms around a guest on a site of Zn next to Mg on a site of Zn in wurtzite ZnO"], "method": "Every value is calculated by DFT, and not measured, in the plane-wave PAW program VASP 6.6.1. The cell has 140 sites, on a lattice from r²SCAN in our DFT code, with one mean-value k-point, a cutoff of 410 eV, a finer grid for the density than usual and the PAW files Mg_GW, O and Zn. The start is the lowest state of this charge in an earlier search of many sites, shapes and spins, in r²SCAN and HSE06. Its relaxation is in the meta-GGA r²SCAN, as a closed shell. That state's bonds, charges and core levels are used to choose at most three atoms, within 5.5 Å of the defect. On that structure, r²SCAN, the screened hybrid HSE06 and the GGA PBEsol give each one's binding energy as the difference of two total energies (ΔSCF), without and with a whole core hole. Its electron leaves the cell, the valence electrons relax, and the atoms and the other core electrons are held. The hole has no spin, and there is no spin–orbit coupling. Such an energy holds a constant of the PAW file, so only its shift is given, from a reference in the same supercell. Our own code aligns each cell with the perfect one by its far atoms' core levels, and takes out the potential of a charged defect's images, as Kumagai and Oba's point charges (Phys. Rev. B 89, 195205) in the crystal's calculated static permittivity. Bader charges are from critic2, with the smooth valence density summed in the whole density's basins, so they can differ from all-electron ones. The warm-ups start from neutral atoms' density, which in a charged cell draws a harmless warning from VASP's mixer (BRMIX).", "definitions": "A positive shift is to a higher binding energy. It's that between two peaks of one sample, with one Fermi level, in the limit of few defects. A defect that moves the Fermi level also moves all the peaks together, which isn't counted. A charged defect's own potential is counted, with no screening by free carriers or by a nearby defect of the other sign. The initial-state part is from the Kohn–Sham core level in the ground state, and the screening part is the rest, which is negative where the electrons screen the hole better than at the reference. The final state is the one that an SCF with a closed shell reached, and there are no satellites, widths or intensities. Few atoms lie beside a dilute defect, so a shift doesn't show that its peak could be seen. A small v is a vacancy.", "lab_check": "This method missed its lab check, whose mark was a mean miss of 25%. On 36 shifts of a host's atom with one or two known bonds changed, r²SCAN's mean miss was 0.63 eV, or 56% of the measured shifts' mean size (59% in HSE06 and 52% in PBEsol). Of the 34 that were measured at 0.3 eV or more, it gave 33 the right sign and 1 almost no shift, but it gave the smaller shift of Si–H in silicon the wrong sign. All are lines of O, C, Si, Ge or As, so no metal's line was checked, and none was measured at a lone defect in a bulk crystal. They are of the same bond at a surface, at an interface or in a film, where its strain, screening and charge differ. Our shift was too large in 13 of the 14 where our defect was charged (mostly O–H), and too small in 15 of the 22 where it was neutral. On 6 shifts between two forms of a guest, mostly in heavily doped or implanted samples, r²SCAN's mean miss was 2.55 eV (89%), with every sign right. Most of that miss is from two shifts in SiO₂ between forms of opposite charge, which it made about 2.5 times too large.", "known_error": "In our tests in r²SCAN, a cell about twice as large moved 35 shifts at 16 charged defects by a mean 0.02 eV (1.5% of their mean size) and at most 0.08, and 12 shifts at 6 neutral ones by a mean 0.04 eV (6%) and at most 0.15, at a deep defect in silicon. A cutoff of 600 eV with harder PAW files for the light elements moved 20 shifts by a mean 0.01 eV (0.7%). Like atoms' core levels in the perfect cells differ by up to 0.04 eV, and mostly by under 0.01, so a shift of under 0.1 eV means little. Searching 61 defects again, with three times the random moves, found a lower state at 7 of their 183 stable charges (4%).", "notes": ["In our test on one pair of gas molecules, the frozen core of this PAW file for Mg made the Mg 2p shift 13% larger than all-electron ΔSCF's in PySCF."], "lines": [{"line": "Mg 2p", "atom": "Mg1", "which": "the defect's own Mg", "neighbours_in_r²SCAN": "4 O at 1.96 Å", "Bader_charge_in_r²SCAN_e": 1.66, "against": "the line of Mg_Zn(0) in the same crystal", "shift_eV": {"r²SCAN": 0.01, "HSE06": 0.01, "PBEsol": 0.01}, "agreement_between_methods": "The three methods agree that it's within 0.1 eV of zero. They span 0.00 eV.", "parts_in_r²SCAN_eV": {"initial_state": 0.0, "screening": 0.01}, "alignment_and_images_included_in_r²SCAN_eV": 0.01, "reference_sites_in_r²SCAN": [{"neighbours": "4 O at 1.95 to 1.96 Å", "Bader_charge_e": 1.66}]}, {"line": "O 1s", "atom": "O7", "which": "the O whose bonds the defect changes most, or one of several such, which is on or near a site of its own, 2.0 Å from the nearest part of the defect", "neighbours_in_r²SCAN": "2 Mg at 1.96 Å and 2 Zn at 1.97 Å", "Bader_charge_in_r²SCAN_e": -1.44, "against": "the line of O in the perfect crystal", "shift_eV": {"r²SCAN": -0.12, "HSE06": -0.12, "PBEsol": -0.18}, "agreement_between_methods": "The three methods agree on the sign. They span 0.06 eV, or 43% of their mean size.", "parts_in_r²SCAN_eV": {"initial_state": -0.5, "screening": 0.38}, "alignment_and_images_included_in_r²SCAN_eV": 0.03, "reference_sites_in_r²SCAN": [{"neighbours": "4 Zn at 1.97 to 1.98 Å", "Bader_charge_e": -1.27}]}], "structure_in_r²SCAN": {"shape": "One Mg lies on a 4-fold site of Zn, with 4 O at 1.96 Å. One Mg lies on a 4-fold site of Zn, with 4 O at 1.95 to 1.96 Å. Those two atoms are 3.21 Å apart.", "largest_force_eV_per_Å": 0.02, "triplet_above_the_closed_shell_at_this_structure_and_k_point_eV": 2.1, "nearest_and_most_shifted_atoms": {"columns": "atom, x, y and z (Å from the defect's middle), Bader charge (e), and initial-state shift (eV; Mg 2p, O 1s and Zn 2p) from its own site in the perfect crystal, or for one of the defect's own atoms from its reference", "rows": ["Mg1 0.000 -0.937 1.304 +1.66 +0.00", "Mg2 0.000 0.938 -1.304 +1.66 +0.00", "O3 1.609 1.859 -1.917 -1.36 -0.25", "O4 -1.610 1.858 -1.917 -1.36 -0.26", "O5 1.606 -1.869 0.689 -1.36 -0.25", "O6 -1.607 -1.868 0.689 -1.36 -0.25", "O7 0.000 0.910 0.659 -1.44 -0.50", "O8 -0.001 -0.927 -1.902 -1.36 -0.24", "O9 0.000 -0.940 3.265 -1.36 -0.24", "Zn10 -0.001 -0.949 -3.883 +1.27 +0.02", "Zn11 1.625 1.865 -3.895 +1.27 +0.01", "Zn12 -1.626 1.865 -3.895 +1.27 +0.01", "Zn13 1.604 1.857 1.305 +1.27 +0.02", "Zn14 -1.604 1.857 1.305 +1.27 +0.02", "Zn15 -1.619 -1.880 -1.291 +1.27 +0.02", "Zn16 1.618 -1.881 -1.293 +1.27 +0.02"]}, "references": {"Mg_Zn(0)": "One Mg lies on a 4-fold site of Zn, with 4 O at 1.95 to 1.96 Å."}, "primitive_cell_Å": ["3.2354 0.0000 0.0000", "-1.6177 2.8020 0.0000", "0.0000 0.0000 5.2115"], "supercell_matrix": [[2, 4, -1], [1, -3, -1], [-4, -3, -1]], "nearest_image_Å": 12.4}, "run_times": ["r²SCAN relaxation in VASP, with core levels and a triplet's single point, 2 runs (140 atoms): 430 to 554 s each on 16 vCPUs (AMD EPYC, Intel Xeon).", "r²SCAN relaxation of the perfect cell in VASP, with core levels (140 atoms): 606 s on 16 vCPUs (AMD EPYC).", "r²SCAN single point in VASP, and its Bader charges in critic2, 3 runs (140 atoms): 383 to 525 s each on 16 vCPUs (AMD EPYC).", "r²SCAN single points without a core hole and with each, in VASP, from a semilocal warm-up, 3 runs (140 atoms): 648 to 1,777 s each on 16 vCPUs (AMD EPYC).", "HSE06 single point without a core hole, in VASP, from a semilocal warm-up, 3 runs (140 atoms): 999 to 1,822 s each on 16 vCPUs (AMD EPYC, Intel Xeon).", "HSE06 single point with a core hole, in VASP, from a semilocal warm-up, 4 runs (140 atoms): 1,670 to 1,997 s each on 16 vCPUs (AMD EPYC).", "PBEsol single points without a core hole and with each, in VASP, from a semilocal warm-up, 3 runs (140 atoms): 322 to 638 s each on 16 vCPUs (AMD EPYC).", "PBEsol single point without a core hole, in VASP, from a semilocal warm-up (140 atoms): 241 s on 16 vCPUs (AMD EPYC)."]}